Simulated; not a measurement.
{"formula": "YbIn2Se4", "space_group": "Cccm", "property": "Seebeck coefficient against doping and temperature", "of": {"carriers": "electrons"}, "method": {"name": "Boltzmann equation at a constant relaxation time, on HSE06's bands with spin–orbit coupling, as our own script fitted them to its levels and r²SCAN's", "program": "The DFT code and BoltzTraP2 26.3.1", "known_error": "In our tests on five undoped semimetals at 300 K, it had the wrong sign in two, and missed the measured coefficients by 8 to 79 μV/K, while it gave another, Fe₂VAl, a false gap of about 1 eV. In later tests with the DFT code on ScAs and WSi₂, whose bands overlap by over 1 eV, it had the right signs, and missed their small coefficients by up to 7 μV/K. In our tests on 16 doped crystals with gaps under 1 eV in r²SCAN, it missed 66 measured coefficients by 20 μV/K in the median, and nine in ten by under 70."}, "notes": ["BoltzTraP2 interpolated the bands from 268 k-points that symmetry leaves distinct, and misses further points near the edges by about 1 meV.", "Each mass is that of one parabolic band with as many electrons and the same conductivity or Seebeck coefficient. Those are of the electrons alone, and count the undoped crystal's own among them.", "While one sign of carrier conducts, the coefficient depends on how the relaxation time changes with energy, and not on its length. The second set of values has scattering in proportion to the density of states, which in doped crystals missed measurements by more, nearly always falling short, and sometimes had the wrong sign.", "The highest power factor is sought among the dopings of 10¹⁷ to 10²¹ per cm³ that give the coefficient the carriers' own sign, and leave the Fermi level within 0.5 eV of the gap.", "Doping only moves the Fermi level in the static crystal's bands, which is crude at 10²¹ per cm³. Phonon drag and polarons are left out, and whether the crystal can be so doped or so heated isn't calculated.", "The remaining notes are on the crystal's structure and ground state.", "r²SCAN binds trivalent Yb too weakly, by about 0.6 eV for each Yb atom beyond its usual error, and divalent YbCl₂ by 0.4, in our tests against measurement.", "r²SCAN puts ytterbium's filled 4f states too high, so the real gap may be much wider than r²SCAN's."], "caution": "Some of these results are doubtful; see the notes after them.", "values": {"net_doping_per_cm3": [1e+18, 1e+19, 1e+20, 1e+21], "seebeck_coefficient_microvolt_per_K": {"300 K": [-522, -327, -153, -37], "600 K": [-615, -423, -231, -66], "900 K": [-490, -442, -273, -92]}, "seebeck_coefficient_with_scattering_by_density_of_states_microvolt_per_K": {"300 K": [-439, -247, -94, -34], "600 K": [-546, -355, -172, -52], "900 K": [-438, -389, -225, -72]}, "seebeck_coefficient_by_axis_microvolt_per_K": {"a": {"300 K": [-525, -330, -154, -36], "600 K": [-615, -423, -231, -64], "900 K": [-490, -441, -272, -90]}, "b": {"300 K": [-480, -287, -140, -76], "600 K": [-654, -464, -287, -118], "900 K": [-548, -504, -339, -142]}, "c": {"300 K": [-521, -327, -152, -21], "600 K": [-605, -412, -219, -43], "900 K": [-472, -424, -256, -70]}}, "conductivity_over_relaxation_time_1e18_per_ohm_m_s": {"300 K": [0.064, 0.63, 5.9, 41], "600 K": [0.057, 0.53, 5.1, 38], "900 K": [0.36, 0.63, 4.5, 35]}, "conductivity_over_relaxation_time_by_axis_1e18_per_ohm_m_s": {"a": {"300 K": [0.14, 1.4, 14, 94], "600 K": [0.13, 1.2, 12, 86], "900 K": [0.81, 1.4, 10, 79]}, "b": {"300 K": [0.0095, 0.09, 0.65, 10], "600 K": [0.0081, 0.076, 0.75, 10], "900 K": [0.066, 0.12, 0.87, 11]}, "c": {"300 K": [0.037, 0.36, 3.4, 20], "600 K": [0.031, 0.3, 2.8, 17], "900 K": [0.18, 0.33, 2.3, 15]}}, "undoped_seebeck_coefficient_microvolt_per_K": {"600 K": -738, "900 K": -496}, "undoped_seebeck_coefficient_with_scattering_by_density_of_states_microvolt_per_K": {"600 K": -672, "900 K": -444}, "undoped_seebeck_coefficient_by_axis_microvolt_per_K": {"a": {"600 K": -740, "900 K": -496}, "b": {"600 K": -759, "900 K": -553}, "c": {"600 K": -724, "900 K": -478}}, "undoped_conductivity_over_relaxation_time_1e18_per_ohm_m_s": {"600 K": 0.013, "900 K": 0.33}, "undoped_conductivity_over_relaxation_time_by_axis_1e18_per_ohm_m_s": {"a": {"600 K": 0.03, "900 K": 0.76}, "b": {"600 K": 0.0019, "900 K": 0.062}, "c": {"600 K": 0.0074, "900 K": 0.17}}, "undoped_carriers_of_each_sign_per_cm3": {"600 K": 2.5e+17, "900 K": 7.2e+18}, "fermi_level_above_the_conduction_band_bottom_eV": {"300 K": [-0.09, -0.02, 0.05, 0.22], "600 K": [-0.24, -0.12, 0.01, 0.22], "900 K": [-0.26, -0.21, -0.05, 0.21]}, "conductivity_mass_in_electron_masses": {"300 K": [0.44, 0.45, 0.47, 0.69], "600 K": [0.53, 0.53, 0.55, 0.74], "900 K": [0.61, 0.61, 0.63, 0.81]}, "seebeck_mass_in_electron_masses": {"300 K": [1.2, 1.3, 1.4, 1.2], "600 K": [1.3, 1.3, 1.4, 1.1], "900 K": [1.3, 1.3, 1.3, 1.1]}, "highest_power_factor_over_relaxation_time_1e10_W_per_m_K2_s": {"300 K": 14, "600 K": 31, "900 K": 43}, "doping_at_that_power_factor_per_cm3": {"300 K": 1e+20, "600 K": 3e+20, "900 K": 3e+20}, "seebeck_coefficient_at_that_power_factor_microvolt_per_K": {"300 K": -139, "600 K": -161, "900 K": -174}, "gap_of_these_bands_eV": 0.88}, "structure": {"cell": {"a": 6.792, "b": 10.431, "c": 10.553}, "sites": [["Yb", "4a", 0, 0, 0.25], ["In", "8l", 0.0049, 0.2808, 0], ["Se", "8k", 0.25, 0.25, 0.1889], ["Se", "8l", 0.2114, 0.936, 0]], "relaxed_in": "r²SCAN+rVV10", "starting_structure": "a calculated one from the Materials Project"}, "ground_state": {"method": "r²SCAN+rVV10", "program": "dft", "energy_above_hull_meV_per_atom": 40, "magnetic_order": "none"}, "notes_on_the_results": {"notes": ["The bands are r²SCAN's, corrected by a fit to HSE06's own levels at 61 k-points. Near the edges the fit misses a point that is left out of it by about 24 meV, on average.", "The bands have a gap of 0.88 eV, against an overlap of 0.01 eV in r²SCAN with spin–orbit coupling. HSE06 was made self-consistent on a thin k-mesh, which can widen a narrow gap by about 0.05 eV. HSE06 places f bands only roughly, so these results would be unreliable if the narrow f bands of Yb lay near a band edge, which this calculation doesn't tell.", "Within 0.3 eV of their bottom, the conduction bands have minima at a point near k = (0.5, 0, 0) (2 valleys) and at Γ (one valley, 0.05 eV higher). Here k is in the reciprocal axes of the conventional cell. Valleys with a barrier of under 15 meV between them count as one.", "The undoped crystal's own electrons and holes change the coefficient by 10 μV/K or more up to 10¹⁹ per cm³ at 900 K, and the second set's often at heavier doping and lower temperature too. Those values hang on the gap, and on giving electrons and holes the same relaxation time.", "The undoped values hang on the gap, and the coefficient above all on the assumption that electrons and holes have the same relaxation time. At 600 K the coefficient can be tens of μV/K off, since the sums count no state over 18 kT from the Fermi level. At 300 K the gap is too wide for the sums to give them.", "The values without an axis are for grains of all orientations side by side. It can conduct under 5% as well along b as it does at best, so the coefficient there is of little use, and a few carriers of the other sign can set it.", "The remaining notes are on the crystal's structure and ground state.", "Spin–orbit coupling takes the ground state's density of states at the Fermi level from 0.00 to 5.67 per eV per atom."]}, "run_times": {"this_property": ["r²SCAN single point (14 atoms, 32 k-points): 23 s on 4 vCPUs (AMD EPYC).", "r²SCAN single point (14 atoms, 256 k-points): 26 s on 16 vCPUs (AMD EPYC).", "r²SCAN single point with band energies, 2 runs (14 atoms, 144 k-points): 25 s (bands at 33 k-points) and 38 s (bands at 133 k-points) on 16 vCPUs (AMD EPYC).", "r²SCAN+SOC single point with band energies, 11 runs (14 atoms, 144 k-points): from 21 s (bands at 5 k-points) to 1.9 min (bands at 59 k-points) on 16 vCPUs, summing to 13 min.", "Gaussian-process model of a hybrid's correction to the bands, 5 runs: 3 to 4 s each on 4 vCPUs (AMD EPYC), summing to 16 s.", "HSE06+SOC single point with band energies, 9 runs (14 atoms, 16 k-points, bands at 6 k-points, light settings): 8.4 to 13 min each on 32 vCPUs (Intel Xeon), summing to 94 min.", "BoltzTraP2, band interpolation and Boltzmann transport (14 atoms, 11 bands, 268 irreducible k-points): 3 s on 4 vCPUs (AMD EPYC).", "BoltzTraP2, band interpolation and search for valleys (14 atoms, 11 bands, 268 irreducible k-points): 2 s on 4 vCPUs (AMD EPYC).", "Together these used 54 vCPU-hours."]}}